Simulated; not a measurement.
{"formula": "CsAgHgTe2", "space_group": "C2/m", "property": "orbital make-up of the electronic states", "method": {"name": "r²SCAN+rVV10, with Löwdin's projections of the states", "program": "our DFT code", "known_error": "In our tests on 61 crystals, our DFT code and VASP agreed within 0.05 eV on a centre and 1 point on a share nine times in ten, but another choice of orbitals often changes a share by 10 to 60% of itself, and typically moves a centre by 0.1 eV, or by 0.3 for an early metal's d and 0.7 for a metal's p."}, "notes": ["Our DFT code projects the states on free atoms' orbitals, made orthogonal by Löwdin's method, and our own script averages over energy, so counts and shares are approximate.", "A shell's centre is the mean energy of the middle 80% of its filled states, over all its element's atoms, and its marks are the means around their 10% and 90% points. Its count includes its share of the bonds, so a formally empty shell has one too.", "Energies are from the valence-band top, and states are counted down to −12 eV, or −17 for Cs 5p, Hg 5d, Te 5s and Te 5p. A shell may have gaps between its marks, so its centre is a mean and needn't be a level. Weight in a distant band can pull a mark far out, and the centre too.", "The shares of the highest filled and the lowest empty state are means over any states that are degenerate with them. Those within 0.3 eV can differ, since a flatter band nearby can outweigh that state.", "The empty d shell of Cs isn't projected on, so the other atoms' shares take in part of that weight.", "These states are calculated without spin–orbit coupling, which would split Cs 5p, Hg 5d and Te 5p.", "The remaining notes are on the crystal's structure and ground state.", "r²SCAN+rVV10 puts Cu's and Ag's filled d levels too high, so such a compound's gap is typically 0.6 to 1.1 eV too narrow, and can close."], "caution": "Some of these results are doubtful; see the notes after them.", "values": {"filled_shells": {"Cs 5p": {"electrons_per_atom": 6.0, "centre_eV": -9.15, "lower_mark_eV": -9.3, "upper_mark_eV": -9.0}, "Ag 4d": {"electrons_per_atom": 9.9, "centre_eV": -4.16, "lower_mark_eV": -4.8, "upper_mark_eV": -2.8}, "Hg 5d": {"electrons_per_atom": 10.0, "centre_eV": -7.3, "lower_mark_eV": -7.5, "upper_mark_eV": -6.8}, "Te 5s": {"electrons_per_atom": 1.9, "centre_eV": -11.2, "lower_mark_eV": -11.7, "upper_mark_eV": -7.5}, "Te 5p": {"electrons_per_atom": 4.9, "centre_eV": -2.34, "lower_mark_eV": -5.4, "upper_mark_eV": -0.9}}, "shares_within_0.3_eV_of_the_valence_band_top_percent": {"Te 5p": 81, "Ag 4d": 13, "Hg 5d": 2, "Te 5s": 1, "the rest": 4}, "shares_within_0.3_eV_of_the_conduction_band_bottom_percent": {"Te 5p": 36, "Te 5s": 8, "Ag 4d": 2, "Hg 5d": 1, "the rest": 53}, "shares_of_the_highest_filled_state_percent": {"Te 5p": 84, "Ag 4d": 12, "Hg 5d": 3, "the rest": 2}, "shares_of_the_lowest_empty_state_percent": {"Te 5p": 28, "Te 5s": 18, "Ag 4d": 2, "Hg 5d": 1, "the rest": 52}}, "structure": {"cell": {"a": 14.312, "b": 4.659, "c": 11.027, "beta": 100.63}, "sites": [["Cs", "4i", 0.1592, 0, 0.1821], ["Ag", "4i", 0.1449, 0, 0.58], ["Hg", "4i", 0.4548, 0, 0.3042], ["Te", "4i", 0.1233, 0, 0.8299], ["Te", "4i", 0.3622, 0, 0.5606]], "relaxed_in": "r²SCAN+rVV10", "starting_structure": "a calculated one from the Alexandria database"}, "ground_state": {"method": "r²SCAN+rVV10", "program": "our DFT code", "energy_above_hull_meV_per_atom": 28, "magnetic_order": "none"}, "notes_on_the_results": {"notes": ["The highest energy at which Cs 5p holds most of the states is −9.00 eV, and the next band begins 1.40 eV above that.", "The rest of the states lies in shells that aren't named, such as most elements' outer s, or in no orbital, as between the atoms. At the conduction-band bottom it is so large that the named shells are a poor description. Most metals' empty p shells aren't projected on, so their neighbours' counts and shares take in part of that weight."]}, "run_times": {"this_property": ["Our DFT code, r²SCAN+rVV10 single point with density of states (10 atoms, 147 k-points, 845-point k-mesh for the density of states): 96 s on 16 vCPUs (Intel Xeon)."]}}